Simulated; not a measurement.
{"formula": "Sr2Ag3ZnGa4", "space_group": "P-4m2", "property": "plasma frequency and Fermi velocity", "method": {"name": "r²SCAN", "program": "The DFT code and BoltzTraP2 26.3.1", "known_error": "In our tests on 28 metals, its plasma frequencies missed the measured ones by 13% in the median and were mostly too high, most of all in the magnets Fe and FeSn, at 1.7 and 2.6 times the measured."}, "notes": ["BoltzTraP2 interpolated the bands from 1560 irreducible k-points. The sums over the Fermi surface are at 300 K, without spin–orbit coupling. The plasma frequency is Drude's, unscreened. All electrons are taken to have one mean free path λ, which isn't calculated. Correlations that make electrons heavier are left out."], "structure": {"cell": {"a": 4.442, "c": 10.884}, "sites": [["Sr", "2g", 0, 0.5, 0.2471], ["Ag", "1a", 0, 0, 0], ["Ag", "2g", 0, 0.5, 0.6341], ["Zn", "1b", 0.5, 0.5, 0], ["Ga", "1c", 0.5, 0.5, 0.5], ["Ga", "1d", 0, 0, 0.5], ["Ga", "2g", 0, 0.5, 0.8741]], "relaxed_in": "r²SCAN", "starting_structure": "a calculated one from the Alexandria database"}, "values": {"plasma_frequency_eV": 5.36, "rms_fermi_velocity_1e5_m_per_s": 7.39, "resistivity_times_mean_free_path_1e-16_ohm_m2": 13.1, "lowest_plasma_frequency_eV": 3.86, "highest_plasma_frequency_eV": 5.97, "resistivity_times_mean_free_path_along_best_axis_1e-16_ohm_m2": 10.5, "resistivity_times_mean_free_path_along_worst_axis_1e-16_ohm_m2": 26.0}, "ground_state": {"method": "r²SCAN", "program": "dft", "energy_above_hull_meV_per_atom": 51, "magnetic_order": "none"}, "notes_on_the_results": {"notes": ["The plasma frequency is 5.97 eV in the ab plane and 3.86 along c, with a root mean square of 5.36. On their own k-mesh, these sums have 0.43 states per eV and atom at the Fermi level.", "The resistivity times λ is 10.5 × 10⁻¹⁶ Ω m² in the ab plane and 26.0 along c, with a harmonic mean of 13.1."]}, "run_times": {"this_property": ["r²SCAN single point with band energies (10 atoms, 200 k-points, bands at 50 k-points): 26 s on 4 vCPUs (AMD EPYC).", "r²SCAN single point with band energies, 9 runs (10 atoms, 200 k-points): from 15 s (bands at 105 k-points) to 90 s (bands at 780 k-points) on 16 vCPUs, summing to 5.8 min.", "BoltzTraP2, band interpolation and Boltzmann transport, 5 runs (10 atoms, 7 bands): from 6 s (50 irreducible k-points) to 25 s (1,560 irreducible k-points) on 4 vCPUs (AMD EPYC), summing to 56 s.", "Together these used 99 vCPU-minutes."]}}